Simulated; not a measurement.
{"formula": "Tl2GaTiCl6", "space_group": "P-1", "property": "orbital make-up of the electronic states", "method": {"name": "r²SCAN+U+rVV10 (U = 1.4 eV on Ti), with Löwdin's projections of the states", "program": "our DFT code", "known_error": "In our tests on eleven compounds of Cr to Ni, VASP's U, which acts on other orbitals than our DFT code's, gave the d states 1 to 9 points more of the valence edge, in one made the lowest empty state another band's, and moved the d states' centre up by up to 0.4 eV and the anion's p down by up to 0.6 in the five where those were compared, while another choice of orbitals often changes a share by 10 to 60% of itself."}, "notes": ["Our DFT code projects the states on free atoms' orbitals, made orthogonal by Löwdin's method, and our own script averages over energy, so counts and shares are approximate.", "A shell's centre is the mean energy of the middle 80% of its filled states, over all its element's atoms, and its marks are the means around their 10% and 90% points. Its count includes its share of the bonds, so a formally empty shell has one too.", "Energies are from the valence-band top, and states are counted down to −17 eV. A shell may have gaps between its marks, so its centre is a mean and needn't be a level. Weight in a distant band can pull a mark far out, and the centre too.", "The U lowers the filled states of the shell that it acts on and raises the empty ones, so these figures depend on its size.", "The shares of the highest filled and the lowest empty state are means over any states that are degenerate with them. Those within 0.3 eV can differ, since a flatter band nearby can outweigh that state.", "The rest of the states lies in shells that aren't named, such as most elements' outer s, or in no orbital, as between the atoms. Most metals' empty p shells aren't projected on, so their neighbours' counts and shares take in part of that weight.", "These states are calculated without spin–orbit coupling, which would split Tl 6p.", "The remaining notes are on the crystal's structure and ground state.", "In our tests on five chlorides and bromides, the gap in r²SCAN with a U was up to 1.5 eV too narrow.", "r²SCAN+U+rVV10 can choose the wrong magnetic order, or give one to a crystal that really has none.", "A U can give moments to a compound with one d electron that really has none, as it does the metal SrVO₃, and VO₂, whose ions really pair.", "With a U, an order of the d orbitals can distort a crystal far more than it really does."], "caution": "The crystal's structure or ground state is in some doubt; see the notes after the results.", "structure": {"cell": {"a": 6.913, "b": 6.966, "c": 7.02, "alpha": 66.08, "beta": 66.27, "gamma": 66.27}, "sites": [["Tl", "2i", 0.2518, 0.2426, 0.2542], ["Ga", "1a", 0, 0, 0], ["Ti", "1h", 0.5, 0.5, 0.5], ["Cl", "2i", 0.1862, 0.3543, 0.6958], ["Cl", "2i", 0.2966, 0.8115, 0.6508], ["Cl", "2i", 0.3559, 0.708, 0.1883]], "relaxed_in": "r²SCAN+U+rVV10 (U = 1.4 eV on Ti)", "starting_structure": "a calculated one from the Alexandria database"}, "values": {"filled_shells": {"Tl 6s": {"electrons_per_atom": 2.0, "centre_eV": -4.19, "lower_mark_eV": -5.6, "upper_mark_eV": -1.8}, "Tl 6p": {"electrons_per_atom": 0.7, "centre_eV": null, "lower_mark_eV": null, "upper_mark_eV": -2.4}, "Ga 4s": {"electrons_per_atom": 1.9, "centre_eV": -3.11, "lower_mark_eV": -5.9, "upper_mark_eV": -0.8}, "Ga 4p": {"electrons_per_atom": 0.9, "centre_eV": null, "lower_mark_eV": null, "upper_mark_eV": -2.7}, "Ti 3d": {"electrons_per_atom": 2.4, "centre_eV": -2.58, "lower_mark_eV": null, "upper_mark_eV": -0.1}, "Cl 3p": {"electrons_per_atom": 5.4, "centre_eV": -3.21, "lower_mark_eV": -4.9, "upper_mark_eV": -1.9}}, "shares_within_0.3_eV_of_the_valence_band_top_percent": {"Ti 3d": 74, "Cl 3p": 21, "Tl 6p": 2, "Tl 6s": 1, "Ga 4s": 1, "the rest": 1}, "shares_within_0.3_eV_of_the_conduction_band_bottom_percent": {"Ti 3d": 85, "Cl 3p": 8, "Tl 6p": 3, "Ga 4p": 2, "the rest": 2}, "shares_of_the_highest_filled_state_percent": {"Ti 3d": 66, "Cl 3p": 28, "Tl 6s": 3, "Ga 4s": 1, "Ga 4p": 1, "the rest": 1}, "shares_of_the_lowest_empty_state_percent": {"Ti 3d": 83, "Ga 4p": 6, "Cl 3p": 5, "Tl 6p": 3, "the rest": 3}, "other_spins_edge_below_the_valence_band_top_eV": 0.63, "other_spins_edge_above_the_conduction_band_bottom_eV": 0.64, "top_and_bottom_have_opposite_spins": false}, "ground_state": {"method": "r²SCAN+U+rVV10", "program": "our DFT code", "energy_above_hull_meV_per_atom": 62, "magnetic_order": "ferromagnetic", "kind_of_order_is_decided_in_this_method": false}, "notes_on_the_results": {"notes": ["Part of Tl 6p lies far down, among the s bands, which pull its lower mark down to −15.6 eV, and can pull its centre too, which comes out at −5.79 eV, so neither is given as a value.", "Part of Ga 4p lies far down, among the s bands, which pull its lower mark down to −15.5 eV, and can pull its centre too, which comes out at −6.43 eV, so neither is given as a value.", "Part of Ti 3d lies far down, among the s bands, which pull its lower mark down to −7.6 eV, so that isn't given as a value.", "The remaining notes are on the crystal's structure and ground state.", "The crystal's relaxation began in space group R-3 with 10 atoms in the primitive cell, and didn't keep that symmetry.", "The magnetic order is undecided, since the lowest states are too close to rank with confidence.", "The gap depends on the order: in r²SCAN+U+rVV10 and on the same k-points, another state, with opposed spins and no net moment, has a gap that is 0.11 eV wider.", "The electrons with a U may settle in several states, and this is the lowest that a search found in this cell."]}, "run_times": {"this_property": ["Our DFT code, r²SCAN+U+rVV10 single point with density of states (10 atoms, 4×4×4 k-mesh, 9×9×9 k-mesh for the density of states, spin-polarised): 1.8 min on 16 vCPUs (Intel Xeon)."]}}